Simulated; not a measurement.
{"formula": "Cs3PaSn2S6", "space_group": "C2/m", "property": "band gap", "method": {"name": "HSE06, without phonons or spin–orbit coupling, but for the values that name the coupling", "program": "dft", "known_error": "In our three tests on gaps that end in an empty f level, HSE06 without spin–orbit coupling lay 0 to 1.1 eV above the measured optical gap."}, "notes": ["The change that spin–orbit coupling makes to the gap is from HSE06 made self-consistent with it.", "Coordinates of k are in the reciprocal axes of the conventional cell.", "The remaining notes are on the crystal's structure and ground state.", "Few compounds of Pa have been made, so a missing competing phase is likelier than usual."], "structure": {"cell": {"a": 7.319, "b": 12.618, "c": 8.192, "beta": 106.98}, "sites": [["Cs", "2a", 0, 0, 0], ["Cs", "4g", 0, 0.3221, 0], ["Pa", "2d", 0, 0.5, 0.5], ["Sn", "4h", 0, 0.1659, 0.5], ["S", "4i", 0.2568, 0, 0.6882], ["S", "8j", 0.2141, 0.3457, 0.682]], "relaxed_in": "r²SCAN+rVV10", "starting_structure": "a calculated one from the Alexandria database"}, "values": {"band_gap_eV": 2.03, "gap_type": "indirect", "valence_top_at": "zone-boundary point k = (0, 0, 0.5)", "conduction_bottom_at": "zone-boundary point k = (0.5, 0.5, 0)", "least_direct_gap_eV": 2.17, "least_direct_gap_at": "zone-boundary point k = (0, 0, 0.5)", "band_gap_with_spin_orbit_eV": 1.96, "least_direct_gap_with_spin_orbit_eV": 2.09}, "ground_state": {"method": "r²SCAN+rVV10", "program": "dft", "energy_above_hull_meV_per_atom": 23, "band_gap_eV": 1.31, "band_gap_with_spin_orbit_eV": 1.17, "magnetic_order": "none"}, "run_times": {"this_property": ["HSE06 single point with band energies, 2 runs (12 atoms): 62 s (18 k-points, bands at 2 k-points) and 4.5 min (45 k-points, bands at 6 k-points) on 16 vCPUs (Intel Xeon).", "HSE06+SOC single point with band energies (12 atoms, 18 k-points, bands at 2 k-points): 8.7 min on 16 vCPUs (Intel Xeon).", "Together these used 3.8 vCPU-hours."]}}